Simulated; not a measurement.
{"formula": "Bi2CoMnO6", "space_group": "C2/c", "property": "band gap and magnetic moments under pressure", "method": {"name": "r²SCAN+U (U = 2.3 eV on Co and 1.7 eV on Mn), from cells of slightly less and more volume with the shape and atoms relaxed, at 0 K", "program": "dft", "known_error": "In our tests of r²SCAN on nine mostly stiff crystals without moments, the gap's dE/d ln V was on average 1.0 eV from the measured one and its dE/dP 7 meV per GPa, though a soft crystal's error per GPa can be many times that, and those tests say nothing of a magnet's slopes."}, "notes": ["The slopes leave out spin–orbit coupling, which can change them.", "The remaining notes are on the crystal's structure and ground state.", "In our tests on oxides, the gap in r²SCAN with a U missed measured ones by 0.5 eV on average, and was about as often too wide as too narrow.", "r²SCAN+U can choose the wrong magnetic order, or give one to a crystal that really has none."], "values": {"gap_slope_with_pressure_meV_per_GPa": 17.0, "gap_slope_with_log_volume_eV": -2.18, "least_direct_gap_slope_with_log_volume_eV": -2.95, "log_moment_slope_with_log_volume": 0.24, "hydrostatic_bulk_modulus_GPa": 128}, "structure": {"cell": {"a": 9.548, "b": 5.445, "c": 9.645, "beta": 107.98}, "sites": [["Bi", "8f", 0.1328, 0.2183, 0.6251], ["Co", "4e", 0, 0.2428, 0.25], ["Mn", "4c", 0.25, 0.25, 0], ["O", "8f", 0.0921, 0.1922, 0.0808], ["O", "8f", 0.1522, 0.0412, 0.8413], ["O", "8f", 0.1617, 0.4628, 0.3879]], "relaxed_in": "r²SCAN+U (U = 2.3 eV on Co and 1.7 eV on Mn)", "starting_structure": "a calculated one from the Materials Project"}, "ground_state": {"method": "r²SCAN+U", "program": "dft", "energy_above_hull_meV_per_atom": 22, "band_gap_eV": 1.3, "band_gap_with_spin_orbit_eV": 1.24, "magnetic_order": "ferromagnetic"}, "notes_on_the_results": {"notes": ["With 2% less and more volume (steps of 0.02 in ln V), and the shape and atoms relaxed, in the same magnetic order, the pressure changes by +2.73 and −2.40 GPa, which is a bulk modulus of 128 GPa. Each 1% of volume changes a by 0.38%, b by 0.44% and c by 0.22%, and the angles too.", "The r²SCAN+U gap changes by +46 meV when squeezed and by −41 meV when stretched, so dE/d ln V is −2.18 eV and dE/dP is 17.0 meV per GPa.", "The least direct gap changes by +58 meV when squeezed and by −60 meV when stretched, so its dE/d ln V is −2.95 eV and its dE/dP is 23.0 meV per GPa.", "The integral of the spin density's size, which is 0.64 μB per atom, changes by −0.47% when squeezed and by +0.50% when stretched, so d ln m/d ln V is 0.24. The net moment doesn't change.", "The remaining notes are on the crystal's structure and ground state.", "The crystal's relaxation began in space group C2 with 20 atoms in the primitive cell, and ended within 0.03 Å of the higher symmetry of space group C2/c."]}, "run_times": {"this_property": ["r²SCAN+U relaxation in a fixed cell, 7 runs (20 atoms, 192 k-points, spin-polarised): from 26 s (1 step) to 96 s (6 steps) on 16 vCPUs (AMD EPYC), summing to 7.4 min.", "r²SCAN+U single point with band energies, 3 runs (20 atoms, 192 k-points, spin-polarised): from 26 s (bands at 63 k-points) to 30 s (bands at 51 k-points) on 16 vCPUs (AMD EPYC), summing to 86 s.", "Together these used 2.3 vCPU-hours."]}}